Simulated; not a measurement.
{"formula": "Sr2AlNbO6", "space_group": "Fm-3m", "property": "relaxed structure and ground state", "method": {"name": "HSEsol", "program": "dft", "in_general": "The crystal is relaxed with density functional theory in a plane-wave PAW code, using HSEsol, a hybrid of PBEsol with a quarter of exact exchange at short range, with spin. DFT starts from a learned potential's guess (PET-MAD or PET-OMat) where that lies near the starting structure, and from the starting structure too where the guess goes far. A few collinear magnetic orders are tried wherever a moment survives, and the relaxation keeps the starting symmetry unless such an order lowers it. All this is at 0 K, for perfectly ordered crystals, without zero-point energy, spin–orbit coupling, a Hubbard U or long-range dispersion forces. Here r²SCAN relaxes each crystal first and searches its magnetic orders. HSEsol then relaxes it again on a coarser k-mesh, and its energy is corrected to the usual mesh by the change that r²SCAN shows between the two. In HSE06, where we tested it, that leaves an error of about 2 meV per atom in an insulator, and up to 20 in a metal. Where both functionals give a crystal no moments and a gap of over 0.15 eV, and r²SCAN shows that the coarser mesh displaces its structure, that is corrected in the same way.", "caveats": ["HSEsol keeps HSE06's screening length, which HSE06's authors chose partly by its agreement with 13 solids' measured band gaps, and this crystal may have been among them."]}, "structure": {"cell": {"a": 7.714}, "sites": [["Sr", "8c", 0.25, 0.25, 0.25], ["Al", "4a", 0, 0, 0], ["Nb", "4b", 0.5, 0.5, 0.5], ["O", "24e", 0.246, 0, 0]], "relaxed_in": "HSEsol", "starting_structure": "a calculated one from the Materials Cloud three-dimensional crystals database, as copied in the data set Massive Atomic Diversity", "before_relaxation": {"space_group": "Fm-3m", "cell": {"a": 7.768}, "sites": [["Sr", "8c", 0.25, 0.25, 0.25], ["Al", "4a", 0, 0, 0], ["Nb", "4b", 0.5, 0.5, 0.5], ["O", "24e", 0.2455, 0, 0]]}}, "values": {"volume_Å3_per_atom": 11.48, "density_g_per_cm3": 5.66, "formation_energy_eV_per_atom": -3.215, "band_gap_eV": 4.61, "least_direct_gap_eV": 4.61, "magnetic_order": "none"}, "notes_on_the_results": {"notes": ["Relaxed Sr₂AlNbO₆: space group Fm-3m, 10 atoms in the primitive cell, 11.48 Å³ per atom, 5.66 g/cm³", "Neighbours: Sr has 12 O at 2.73 Å [SrO₁₂ cuboctahedron]. Al has 6 O at 1.90 Å [AlO₆ octahedron]. Nb has 6 O at 1.96 Å [NbO₆ octahedron]. O has 1 Al at 1.90 Å, 1 Nb at 1.96 Å (Al–O–Nb 180°) and 4 Sr at 2.73 Å. The shortest Sr–Al distance is 3.34 Å, Sr–Nb 3.34 Å, Sr–Sr 3.86 Å and Al–Nb 3.86 Å.", "Formation energy: −3.215 eV per atom, from fcc Sr (space group Fm-3m, ferromagnetic in the lowest state that our search found in HSEsol, unlike the real metal), fcc Al (space group Fm-3m), bcc Nb (space group Im-3m) and O₂ molecules.", "Magnetism: no moments.", "r²SCAN had relaxed the crystal to 11.81 Å³ per atom.", "Band gap (HSEsol): 4.61 eV, direct, at Γ. On this structure r²SCAN's gap is 3.64 eV, and direct."]}, "run_times": {"this_calculation": ["r²SCAN single point, 4 runs (10 atoms): from 3 s to 5 s (both of those: 7×7×7 k-mesh) on 4 vCPUs, summing to 15 s.", "r²SCAN relaxation (10 atoms, 4×4×4 k-mesh, 4 steps): 4 s on 4 vCPUs (Intel Xeon 6975P-C).", "HSEsol relaxation (10 atoms, 3×3×3 k-mesh, 5 steps): 32 s on 16 vCPUs (Intel Xeon).", "r²SCAN single point with band energies, 2 runs (10 atoms, 5×5×5 k-mesh): 3 s (bands at 2 k-points) and 4 s (bands at 32 k-points) on 4 vCPUs (AMD EPYC).", "HSEsol single point (10 atoms, 4×4×4 k-mesh): 22 s on 16 vCPUs (AMD EPYC).", "Together these used 16 vCPU-minutes."]}}